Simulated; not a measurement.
{"formula": "Co2ZnSi", "space_group": "Fm-3m", "property": "magnetocrystalline anisotropy and orbital moments", "method": {"name": "r²SCAN with spin–orbit coupling, in the projected form, by second variation, summed by tetrahedra", "program": "dft", "known_error": "On 20 ferromagnetic metals in our tests, given their measured structures and orders, it had the measured easy direction for 16 and the anisotropy constant within a factor of two for 10, but another order can reverse its sign. r²SCAN has no unique form for spins that can tilt. On 60 random magnets with small cells, in the DFT code but with smearing, older PAW data and coarser k-meshes, the spin–orbit part in its multicollinear form, which we trust less, differed from the projected form's by a median of 21%, and had the other sign for 6. In the projected form, second variation came within 10% of self-consistent runs for 56 of the 58 of those that had both."}, "notes": ["The anisotropy is for 0 K, and includes the dipolar energy. We haven't tested the orbital moments against measurements.", "The remaining notes are on the crystal's structure and ground state.", "r²SCAN puts the magnetic metals Cr, Fe and Co too low in energy beside many of their compounds, so one that has been made can seem unstable, most of all where that element is among its competing phases.", "r²SCAN can give a metal moments that are too large, or that the real one lacks, and can choose the wrong order."], "caution": "The crystal's structure or ground state is in some doubt; see the notes after the results.", "structure": {"cell": {"a": 5.573}, "sites": [["Co", "8c", 0.25, 0.25, 0.25], ["Zn", "4a", 0, 0, 0], ["Si", "4b", 0.5, 0.5, 0.5]], "relaxed_in": "r²SCAN", "starting_structure": "a calculated one from the Alexandria database"}, "values": {"anisotropy_constant_MJ_per_m3": -0.17, "anisotropy_energy_meV_per_magnetic_atom": -0.022, "easy_plane_at_right_angles_to": "c", "direction_is_clear_of_the_k_point_error": true, "orbital_moments_μB": {"spins along c": {"Co": 0.02}, "spins along a": {"Co": 0.024}}}, "ground_state": {"method": "r²SCAN", "program": "dft", "energy_above_hull_meV_per_atom": 31, "magnetic_order": "antiferromagnetic"}, "notes_on_the_results": {"notes": ["In the calculated order, spins are opposed in 1/3 of the Co–Co pairs at 2.79 Å and in 2/3 at 3.94 Å. The real crystal's pattern can be another.", "Spin–orbit coupling is added to the collinear state by second variation. In r²SCAN the spin moments within atomic spheres are Co ±0.65 μB.", "The spins lie in the plane at right angles to c. Along c they cost 0.0224 meV per magnetic atom more, so K = −0.166 MJ/m³, to within about 0.029 from the k-points and how they are summed. The order has less symmetry than the crystal, and this is for the domain whose spins are reversed by the shortest step along [011] and kept by that along [110].", "In meV per magnetic atom, the energy along a less that along c is made of −0.0194 from spin–orbit coupling in second variation with smearing, +0.0023 from removing the smearing and −0.0053 from the dipolar fields between the atoms (without a sample's shape). Half the change in each element's spin–orbit energy is Co −0.0246, Zn +0.0046, Si +0.0015. That splits what two elements cause together equally between them, and would add up to the first part if second order were exact.", "Orbital moments are means over a site's atoms, projected on orthogonalised (Löwdin) atomic orbitals, in second variation, and positive where parallel to the atom's spin.", "The dipolar part is summed over the spin density of the run without spin–orbit coupling. It leaves out each atom's field on itself, taking an atom to be all the points that lie nearest to it. With touching spheres as the atoms, it would be −0.0049 meV per magnetic atom, in place of −0.0053.", "In its projected form, r²SCAN sees the spin density only along the direction that is being tested, so a tilt of the spins away from that direction has no exchange field.", "The finest k-mesh has 4,000 points. The directions' energies are summed on it by tetrahedra, which have no smearing but converge more slowly with the k-mesh. The density, the spin and orbital moments and the elements' shares have a Gaussian smearing of 0.1 eV. The PAW data and the cutoff, of 561 eV, are the defaults of the DFT code.", "The remaining notes are on the crystal's structure and ground state.", "The crystal lies 31 meV per atom above another structure of this formula, one from Alexandria in space group P4/mmm.", "In its magnetic order, a distortion strains the crystal by up to 1.6%, which is averaged out in the structure that is given."]}, "run_times": {"this_property": ["r²SCAN single point (8 atoms, 500 k-points, spin-polarised): 24 s on 4 vCPUs (Intel Xeon).", "NumPy and SciPy, dipolar sum over the spin density: 4 s on 4 vCPUs (Intel Xeon).", "r²SCAN single point with force-theorem magnetic anisotropy, continued from the converged state (8 atoms, 500 k-points, 4,000-point k-mesh for the non-self-consistent bands, spin-polarised): 4.2 min on 4 vCPUs (Intel Xeon).", "Together these used 19 vCPU-minutes."]}}